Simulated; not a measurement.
{"formula": "Co3B", "space_group": "Cmcm", "property": "magnetic moments under pressure", "method": {"name": "r²SCAN, from cells of slightly less and more volume with the shape and atoms relaxed, at 0 K", "program": "dft", "known_error": "In our tests of r²SCAN on three strongly magnetic metals, the net moment's fall with pressure was within 12% of the measured one in two of them, but three times too small in YFe₂, and in 29 crystals whose d ln m/d ln V was 1 or more, another meta-GGA found no magnetic order in half, and typically differed by a factor of two in the rest."}, "notes": ["The remaining notes are on the crystal's structure and ground state.", "r²SCAN puts the magnetic metals Cr, Fe and Co too low in energy beside many of their compounds, so one that has been made can seem unstable, most of all where that element is among its competing phases.", "r²SCAN can give a metal moments that are too large, or that the real one lacks, and can choose the wrong order."], "structure": {"cell": {"a": 2.686, "b": 8.27, "c": 6.615}, "sites": [["Co", "4c", 0, 0.0712, 0.25], ["Co", "8f", 0, 0.3639, 0.0601], ["B", "4c", 0, 0.7596, 0.25]], "relaxed_in": "r²SCAN", "starting_structure": "a calculated one from the Alexandria database"}, "values": {"log_moment_slope_with_log_volume": 1.02, "hydrostatic_bulk_modulus_GPa": 242}, "ground_state": {"method": "r²SCAN", "program": "dft", "energy_above_hull_meV_per_atom": 44, "magnetic_order": "ferromagnetic"}, "notes_on_the_results": {"notes": ["With 2% less and more volume (steps of 0.02 in ln V), and the shape and atoms relaxed, in the same magnetic order, the pressure changes by +5.11 and −4.57 GPa, which is a bulk modulus of 242 GPa. Each 1% of volume changes a by 0.46%, b by 0.26% and c by 0.29%.", "The integral of the spin density's size, which is 1.26 μB per atom, changes by −1.90% when squeezed and by +2.17% when stretched, so d ln m/d ln V is 1.02. The net moment changes by −0.076 and +0.093 μB per formula unit.", "The remaining notes are on the crystal's structure and ground state.", "Another structure of this formula, a measured one (COD 1008999) in space group Pnma, lies 8 meV per atom below the crystal."]}, "run_times": {"this_property": ["r²SCAN relaxation in a fixed cell, 8 runs (8 atoms, 1,176 k-points, spin-polarised): from 13 s (1 step) to 26 s (3 steps) on 16 vCPUs (AMD EPYC), summing to 2.7 min."]}}